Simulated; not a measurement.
{"formula": "NaNpGeO5", "space_group": "C2/c", "property": "band gap", "method": {"name": "HSE06, without phonons or spin–orbit coupling", "program": "dft", "known_error": "We have no test on such magnets, and in our tests on four magnetic dioxides of actinides HSE06 missed the measured gap by 0.3 eV on average."}, "notes": ["Spin–orbit coupling, which is left out, splits a partly filled f shell, and may change this gap markedly.", "The remaining notes are on the crystal's structure and ground state.", "A partly filled 5f shell has several states in r²SCAN, and a calculation can end in one that is up to 0.1 eV per atom above the lowest, with another gap and another ranking of the magnetic orders.", "The ground state's moments on neptunium are the spins alone, without the orbital moments that spin–orbit coupling brings. The real moments on neptunium, and their order, may be quite different, or they may vanish.", "r²SCAN puts the filled 5f levels of neptunium too high and the empty ones too low, so the real gap may be much wider than r²SCAN's, as it was by 1.5 to 2 eV in our tests of three dioxides.", "r²SCAN can choose the wrong magnetic order, or give one to a crystal that really has none."], "structure": {"cell": {"a": 6.988, "b": 9.324, "c": 7.798, "beta": 113.67}, "sites": [["Na", "4e", 0, 0.3325, 0.25], ["Np", "4a", 0, 0, 0], ["Ge", "4e", 0, 0.6817, 0.25], ["O", "4e", 0, 0.0781, 0.25], ["O", "8f", 0.1107, 0.2109, 0.6293], ["O", "8f", 0.1818, 0.4364, 0.9092]], "relaxed_in": "r²SCAN", "starting_structure": "a calculated one from the Alexandria database"}, "values": {"band_gap_eV": 3.33, "gap_type": "direct", "valence_top_at": "Γ", "conduction_bottom_at": "Γ", "least_direct_gap_eV": 3.33, "band_gap_with_spin_orbit_eV": null}, "ground_state": {"method": "r²SCAN", "program": "dft", "energy_above_hull_meV_per_atom": 45, "band_gap_eV": 1.19, "band_gap_with_spin_orbit_eV": 0.81, "magnetic_order": "antiferromagnetic"}, "notes_on_the_results": {"notes": ["HSE06 with spin–orbit coupling isn't set up here for magnets. The change that the coupling makes in r²SCAN would leave a gap of 2.96 eV, but what it does to this partly filled shell there needn't hold in HSE06."]}, "run_times": {"this_property": ["HSE06 single point with band energies, 2 runs (16 atoms, 30 k-points, spin-polarised): 6.3 min (bands at 7 k-points) and 10 min (bands at 10 k-points) on 16 vCPUs (Intel Xeon).", "PBEsol+U single point, 2 runs (16 atoms, 12 k-points, spin-polarised): 16 s to 2.3 min each on 4 vCPUs (Intel Xeon).", "PBEsol+U search for the lowest filling of the orbitals (16 atoms, 12 k-points, spin-polarised, light settings): 96 s on 4 vCPUs (Intel Xeon).", "Together these used 4.7 vCPU-hours."]}}